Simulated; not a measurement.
{"material": "amorphous Si₇₁Al₂₉ oxynitride with 65% N", "family": "silicate glasses and oxynitrides", "design": {"base": "Si", "second": "Al", "second_percent": 29, "third": null, "third_percent": 0, "fourth": null, "fourth_percent": 0, "nitrogen": 65}, "nominal_atomic_percent": {"Al": 12.08, "N": 37.92, "O": 20.42, "Si": 29.58}, "method": "One cell of this glass, which learned potentials quenched from the melt and DFT then relaxed. One cell's values scatter about the glass's. Springs kept the hot anions from pairing. So fast a quench leaves more disorder than a real glass has, and the composition may really crystallise or unmix. VASP then calculated the cells in r²SCAN+rVV10 at one k-point, without spin. A cell counts as relaxed if no force is over 0.15 eV/Å. A learned potential proposes how the ions follow a strain or a field, and directions in which it slides are pinned. That can leave one cell's modulus a fifth too high. The moduli are Voigt's averages, an upper bound. Neighbours are counted within 1.32 times the cation's usual distance to its three nearest anions, and their means are over the cations. The mean bond length averages each kind of bond's median. The formation energy is from the elements' crystals and molecules, whose runs had their own cutoff and k-meshes, with no correction. The electrons' responses are plain r²SCAN's. The spectrum is of independent electrons on a finer mesh, with the empty bands raised by HSE06's shift. Tauc's line is fitted where α is 30,000 to 200,000 per cm, and no gap is given where it ends well below the cells' lowest transitions. The index is at 633 nm, from ε∞ in a finite field, with that spectrum's dispersion.", "check_against_measurements": {"summary": "Against measurements on dense films and bulk glasses of oxides and oxynitrides, this method's mean error, and its root-mean-square error in a change, were: density 1% low and 5% (45 cases); Young's modulus 18% low and 21% (29 cases); index 1% high and 3% (34 cases); dielectric constant κ 3% low and 37% (76 cases); Tauc gap 13% low and 23% (31 cases, and 1 with no value). Over amorphous materials of all sorts, they were 1% high and 2% for 50 bond lengths, and 1% high and 13% for 53 coordination numbers. No formation energy or thermal conductivity was compared.", "properties": {"density": {"bar": "met", "least_change_taken_as_resolved": "12%"}, "Young's modulus": {"bar": "missed, with an error in a change of 21% (23% among films), against a bar of 11% and 64% for predicting no change", "least_change_taken_as_resolved": "26%"}, "refractive index": {"bar": "missed, with an error in a change of 4.1% among films, against a bar of 3.5% and 19% for predicting no change", "least_change_taken_as_resolved": "7%"}, "dielectric constant κ": {"bar": "missed, with an error in a change of 37% (45% among films), against a bar of 15% and 90% for predicting no change", "least_change_taken_as_resolved": "57%"}, "Tauc gap": {"bar": "missed, with an error in a change of 23%, against a bar of 9% and 39% for predicting no change", "least_change_taken_as_resolved": "26%"}, "mean bond length": {"bar": "missed, with an error in a change of 2.7% among films, against a bar of 2% and 22% for predicting no change", "least_change_taken_as_resolved": "4%"}, "mean coordination number": {"bar": "missed, with an error in a change of 13% (15% among films), against a bar of 10% and 69% for predicting no change", "least_change_taken_as_resolved": "17%"}}}, "atoms_in_the_cell": {"Al": 12, "N": 38, "O": 21, "Si": 30}, "density_g_per_cm3": 2.91, "youngs_modulus_gpa": 187.749, "mean_coordination": 4.024, "mean_bond_length_angstrom": 1.749, "formation_energy_ev_per_atom": -1.728, "static_dielectric_constant": 7.822, "refractive_index": 1.871, "tauc_gap_ev": 5.172, "bulk_modulus_gpa": 133.31, "shear_modulus_gpa": 74.193, "electronic_dielectric_constant": 3.418, "hse06_gap_between_levels_at_gamma_ev": 4.204, "failures": [], "structure_from_the_learned_potential": {"cubic_cell_side_angstrom": 10.525, "positions_angstrom": {"Al": [[1.124, 4.664, 4.222], [6.451, 2.084, 4.239], [9.311, 1.396, 4.629], [10.476, 9.155, 5.544], [8.796, 1.746, 2.017], [0.999, 0.302, 2.461], [0.989, 7.898, 2.954], [0.975, 3.137, 1.971], [3.495, 9.85, 9.152], [9.279, 5.427, 8.925], [8.16, 4.604, 3.2], [2.039, 4.151, 9.723]], "N": [[9.76, 4.927, 4.013], [4.926, 4.759, 2.392], [10.424, 1.747, 2.866], [7.02, 1.178, 8.663], [8.561, 1.638, 0.245], [5.246, 7.475, 1.299], [2.719, 1.091, 1.954], [8.465, 9.479, 9.691], [4.018, 9.047, 7.604], [1.09, 9.472, 3.859], [6.706, 1.031, 5.762], [5.27, 10.214, 2.489], [9.825, 7.441, 5.764], [0.307, 9.598, 1.12], [7.691, 1.031, 3.256], [7.04, 9.025, 7.146], [3.319, 7.98, 5.113], [9.38, 7.172, 0.641], [9.199, 10.361, 5.591], [3.366, 3.624, 0.43], [1.979, 8.597, 9.493], [6.018, 2.845, 0.142], [6.089, 7.692, 9.037], [9.354, 2.816, 5.784], [4.717, 2.381, 3.647], [7.998, 9.018, 1.861], [3.783, 5.05, 5.189], [4.939, 2.083, 7.749], [2.955, 3.943, 8.104], [2.235, 3.79, 3.138], [8.679, 7.045, 8.302], [0.95, 5.778, 9.646], [9.389, 4.928, 7.166], [1.268, 2.36, 10.456], [3.787, 1.258, 9.689], [1.323, 4.24, 5.965], [2.401, 6.608, 7.362], [7.414, 6.121, 2.504]], "O": [[6.992, 9.222, 4.414], [2.906, 8.938, 1.681], [5.348, 6.951, 3.874], [7.268, 3.672, 4.449], [7.662, 5.754, 5.75], [0.186, 4.68, 1.394], [3.393, 0.2, 4.443], [7.02, 3.456, 7.036], [8.412, 4.337, 9.92], [9.958, 0.792, 8.669], [4.63, 9.519, 10.409], [1.662, 9.315, 6.309], [0.254, 3.221, 8.274], [5.679, 5.329, 10.447], [3.606, 6.551, 9.792], [1.964, 1.322, 7.968], [1.193, 6.534, 4.06], [1.368, 7.156, 1.354], [9.708, 7.548, 3.152], [8.104, 3.445, 1.86], [5.24, 6.944, 6.527]], "Si": [[8.408, 7.36, 2.091], [0.245, 6.099, 0.667], [7.517, 10.014, 5.783], [6.512, 1.915, 7.152], [2.843, 8.141, 6.755], [5.526, 1.765, 9.399], [8.478, 0.66, 9.409], [7.002, 9.991, 2.966], [9.254, 8.983, 0.59], [5.525, 8.229, 7.494], [10.055, 6.499, 4.407], [10.459, 3.694, 6.716], [8.082, 4.084, 5.971], [2.7, 4.9, 6.663], [7.747, 3.161, 0.24], [2.198, 6.909, 9.044], [3.869, 3.948, 3.599], [2.886, 1.968, 0.483], [7.675, 8.339, 8.647], [3.346, 2.28, 8.151], [4.948, 4.119, 0.756], [1.67, 8.698, 0.598], [0.661, 1.796, 8.914], [5.713, 6.288, 2.47], [4.448, 6.659, 5.137], [8.806, 6.484, 6.711], [5.182, 6.855, 10.199], [4.585, 9.051, 1.403], [2.532, 9.434, 4.768], [4.054, 0.91, 3.098]]}}, "structure_relaxed_by_dft": {"cubic_cell_side_angstrom": 10.51, "positions_angstrom": {"Al": [[1.141, 4.662, 4.231], [6.442, 2.083, 4.228], [9.295, 1.392, 4.614], [10.462, 9.138, 5.541], [8.783, 1.745, 2.007], [0.996, 0.299, 2.464], [1.027, 7.878, 2.952], [0.956, 3.141, 1.982], [3.491, 9.84, 9.14], [9.305, 5.42, 8.908], [8.154, 4.594, 3.198], [2.015, 4.136, 9.722]], "N": [[9.759, 4.914, 4.001], [4.924, 4.747, 2.389], [10.406, 1.746, 2.866], [7.006, 1.175, 8.643], [8.554, 1.637, 0.239], [5.24, 7.461, 1.298], [2.714, 1.078, 1.958], [8.453, 9.471, 9.672], [4.018, 9.05, 7.588], [1.082, 9.461, 3.859], [6.685, 1.018, 5.743], [5.256, 10.199, 2.499], [9.805, 7.429, 5.746], [0.308, 9.593, 1.118], [7.682, 1.035, 3.25], [7.039, 9.009, 7.133], [3.311, 7.973, 5.099], [9.362, 7.172, 0.634], [9.187, 10.345, 5.576], [3.362, 3.619, 0.426], [1.981, 8.592, 9.477], [6.01, 2.837, 0.133], [6.084, 7.682, 9.025], [9.336, 2.807, 5.773], [4.711, 2.378, 3.64], [7.986, 9.013, 1.86], [3.781, 5.044, 5.187], [4.919, 2.049, 7.723], [2.953, 3.94, 8.109], [2.231, 3.786, 3.131], [8.683, 7.034, 8.297], [0.923, 5.77, 9.622], [9.371, 4.92, 7.145], [1.268, 2.352, 10.442], [3.777, 1.255, 9.677], [1.331, 4.218, 5.967], [2.39, 6.602, 7.351], [7.411, 6.11, 2.503]], "O": [[6.987, 9.202, 4.404], [2.894, 8.906, 1.7], [5.343, 6.946, 3.867], [7.262, 3.663, 4.436], [7.637, 5.748, 5.738], [0.185, 4.67, 1.386], [3.382, 0.215, 4.462], [6.989, 3.449, 7.018], [8.421, 4.338, 9.903], [9.941, 0.796, 8.645], [4.615, 9.508, 10.403], [1.656, 9.299, 6.311], [0.245, 3.227, 8.273], [5.678, 5.318, 10.434], [3.598, 6.538, 9.775], [1.958, 1.325, 7.947], [1.207, 6.516, 4.059], [1.364, 7.14, 1.343], [9.715, 7.529, 3.133], [8.091, 3.44, 1.855], [5.215, 6.941, 6.529]], "Si": [[8.395, 7.354, 2.088], [0.228, 6.091, 0.666], [7.512, 9.997, 5.769], [6.49, 1.906, 7.13], [2.849, 8.131, 6.746], [5.515, 1.76, 9.379], [8.465, 0.661, 9.387], [6.99, 9.982, 2.962], [9.24, 8.979, 0.586], [5.521, 8.227, 7.486], [10.042, 6.487, 4.394], [10.441, 3.681, 6.702], [8.069, 4.08, 5.967], [2.701, 4.893, 6.668], [7.741, 3.161, 0.229], [2.189, 6.902, 9.032], [3.861, 3.943, 3.6], [2.887, 1.966, 0.498], [7.671, 8.321, 8.636], [3.337, 2.277, 8.14], [4.941, 4.11, 0.755], [1.665, 8.692, 0.595], [0.657, 1.798, 8.9], [5.712, 6.274, 2.466], [4.444, 6.652, 5.128], [8.779, 6.484, 6.701], [5.176, 6.843, 10.185], [4.578, 9.034, 1.414], [2.521, 9.426, 4.767], [4.043, 0.907, 3.103]]}}, "run_times": ["melt and quench on the learned potential PET-MAD-S 1.6 (with VASP's single points, to correct its pressure), 6 runs (98 to 103 atoms): 4,408 to 7,972 s each on 4 vCPUs (AMD EPYC, Intel Xeon).", "r²SCAN+rVV10 relaxation in VASP, 6 runs (98 to 103 atoms): 160 to 471 s each on 16 vCPUs (AMD EPYC, Intel Xeon).", "r²SCAN response to a field in VASP, 4 runs (98 to 103 atoms): 482 to 956 s each on 16 vCPUs (AMD EPYC, Intel Xeon).", "r²SCAN+rVV10 force constants in VASP, 4 runs (98 to 103 atoms): 422 to 662 s each on 16 vCPUs (AMD EPYC, Intel Xeon).", "r²SCAN+rVV10 elastic constants in VASP, 6 runs (98 to 103 atoms): 529 to 853 s each on 16 vCPUs (AMD EPYC, Intel Xeon).", "HSE06 levels in VASP, 4 runs (98 to 103 atoms): 84 to 250 s each on 16 vCPUs (AMD EPYC, Intel Xeon).", "r²SCAN optical spectrum in VASP, 4 runs (98 to 103 atoms): 417 to 597 s each on 16 vCPUs (AMD EPYC, Intel Xeon)."]}